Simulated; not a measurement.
{"formula": "YScO3", "space_group": "P6_3/mmc", "property": "surface energy and band edges", "of": {"face": "(1 0 -1 1)", "termination": "half a plane of Y, with 2 O at 0.75 Å beneath it as cut"}, "method": {"name": "r²SCAN on a slab, with HSE06 for the band edges that are marked so", "program": "dft", "known_error": "In our tests on ten faces, ionisation energies were on average 0.4 eV off in HSE06 and 0.8 in r²SCAN, and up to 1.1 and 1.7 too low (MgO), and seven faces' affinities 0.3 and 0.4 eV off on average, and up to 0.9 and 1.2; the surface energy is untested."}, "notes": ["The band edges are the crystal's own, and leave out the face's states in the gap.", "The cut leaves half of one plane on each side, and a face that ends in a whole plane can have very different values.", "The cut breaks 11.1 Y–O (2.29 Å) and 4.4 Sc–O (2.06 Å) bonds per nm², for the two new faces together.", "The slab is bare and stoichiometric. A learned potential (PET-OMat) chose its cut and starting positions, from which r²SCAN relaxed it, with its middle held. A reconstruction may have been missed.", "The remaining notes are on the crystal's structure and ground state.", "The gap in r²SCAN is typically 20 to 30% too narrow, by our tests."], "caution": "The crystal's structure or ground state is in some doubt; see the notes after the results.", "values": {"surface_energy_J_per_m2": 1.38, "ionisation_energy_eV": 4.86, "electron_affinity_eV": 1.12, "ionisation_energy_hse06_eV": 5.51, "electron_affinity_hse06_eV": 0.59, "gap_at_face_eV": 3.25, "empty_surface_states_below_conduction_bottom_eV": 0.49, "tensile_surface_stress_averaged_over_directions_N_per_m": 0.7, "outer_atoms_move_out_from_slab_middle_A": {"Y": -0.34}}, "structure": {"cell": {"a": 3.566, "c": 12.27}, "sites": [["Y", "2a", 0, 0, 0], ["Sc", "2c", "1/3", "2/3", 0.25], ["O", "2b", 0, 0, 0.25], ["O", "4f", "1/3", "2/3", 0.0825]], "relaxed_in": "r²SCAN", "starting_structure": "a calculated one from the Materials Project", "slab": {"atoms": 120, "thickness_A": 18.0, "surface_cell": {"a": 7.13, "b": 12.78, "gamma": 82.0}}}, "ground_state": {"method": "r²SCAN", "program": "dft", "energy_above_hull_meV_per_atom": 37, "magnetic_order": "none"}, "notes_on_the_results": {"notes": ["Relaxing forms new Y–O bonds of 2.22 Å in place of severed ones.", "The remaining notes are on the crystal's structure and ground state.", "Another structure of this formula, one from the Materials Project in space group Pnma, lies 21 meV per atom below the crystal."]}, "run_times": {"this_property": ["The learned potential PET-OMat, first guess at the structure, which DFT may not use (10 atoms): 12 s on 4 vCPUs (Intel Xeon).", "The learned potential PET-OMat, screening and relaxations of candidate slabs, 3 runs (at most 128 atoms): from 81 s (1 face) to 6.2 min (13 faces) on 16 vCPUs (AMD EPYC), summing to 9.3 min.", "r²SCAN relaxation in a fixed cell, 6 runs (cell with vacuum): from 20 s (40 atoms, 10 k-points, 5 steps) to 72 s (120 atoms, 6 k-points, 6 steps) on 16 vCPUs (AMD EPYC), summing to 3.9 min.", "r²SCAN single point, 6 runs: from 10 s (10 atoms, 96 k-points) to 49 s (40 atoms, 12 k-points, cell with vacuum) on 4 vCPUs (AMD EPYC), summing to 2.2 min.", "r²SCAN single point, 6 runs (cell with vacuum): from 17 s (80 atoms, 2 k-points) to 46 s (120 atoms, 6 k-points) on 16 vCPUs (AMD EPYC), summing to 2.7 min.", "r²SCAN single point with band energies, 3 runs (cell with vacuum): from 40 s (60 atoms, 12 k-points, bands at 23 k-points) to 1.9 min (120 atoms, 6 k-points, bands at 17 k-points) on 16 vCPUs (AMD EPYC), summing to 3.5 min.", "r²SCAN single point with band energies, 2 runs (10 atoms, bands at 1 k-point): 5 s (54 k-points) and 6 s (72 k-points) on 4 vCPUs (AMD EPYC).", "HSE06 single point with band energies (10 atoms, 54 k-points, bands at 1 k-point): 10 s on 16 vCPUs (AMD EPYC).", "HSE06 single point, 3 runs (cell with vacuum): from 37 s (40 atoms, 4 k-points) to 77 s (80 atoms, 2 k-points) on 16 vCPUs (AMD EPYC), summing to 2.5 min.", "Together these used 6.1 vCPU-hours.", "These runs were for 3 cuts of its faces together."]}}